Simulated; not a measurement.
{"formula": "K2GaPuBr6", "space_group": "P2_1/c", "property": "Bader charges", "method": {"name": "r²SCAN+U (U = 1 eV on Pu), with Bader's analysis of the density", "program": "our DFT code", "known_error": "In our tests on over 100 crystals, our DFT code's and VASP's mean charges of an element differed by 0.01 e in the median, and by about 0.3 e at most, in perchlorates, where our DFT code's match a calculation with all the electrons."}, "notes": ["A Bader charge is not an oxidation state: in a salt it's usually smaller, and in an alloy it also counts how the atoms share the space.", "Our own script averages the atoms' charges, and gives any maximum of the density on a bond between two like atoms of a non-metal or metalloid to those atoms.", "The values leave out spin–orbit coupling.", "The remaining notes are on the crystal's structure and ground state.", "r²SCAN+U can choose the wrong magnetic order, or give one to a crystal that really has none."], "caution": "The crystal's structure or ground state is in some doubt; see the notes after the results.", "values": {"mean_charges_e": {"K": 0.87, "Ga": 0.7, "Pu": 1.93, "Br": -0.73}, "mean_basin_volumes_Å3": {"K": 23.1, "Ga": 24.3, "Pu": 21.5, "Br": 43.4}}, "structure": {"cell": {"a": 7.65, "b": 8.323, "c": 13.261, "beta": 122.95}, "sites": [["K", "4e", 0.2079, 0.0897, 0.7448], ["Ga", "2a", 0, 0, 0], ["Pu", "2d", 0.5, 0, 0.5], ["Br", "4e", 0.1326, 0.1817, 0.4408], ["Br", "4e", 0.2631, 0.7054, 0.4333], ["Br", "4e", 0.388, 0.0455, 0.2569]], "relaxed_in": "r²SCAN+U (U = 1 eV on Pu)", "starting_structure": "a calculated one from the Alexandria database"}, "ground_state": {"method": "r²SCAN+U", "program": "our DFT code", "energy_above_hull_meV_per_atom": 58, "magnetic_order": "ferromagnetic", "kind_of_order_is_decided_in_this_method": false}, "notes_on_the_results": {"notes": ["The remaining notes are on the crystal's structure and ground state.", "The ground state's moments on plutonium are the spins alone, without the orbital moments that spin–orbit coupling brings. The real moments on plutonium, and their order, may be quite different, or they may vanish.", "The magnetic order is undecided, since the lowest states are too close to rank with confidence. The spins lie 7.7 Å or more apart and hardly couple, so they would be paramagnetic at all but the lowest temperatures.", "The gap depends on the order: in r²SCAN+U and on the same k-points, another state, with opposed spins and no net moment, has a gap that is 0.11 eV wider."]}, "run_times": {"this_property": ["Our DFT code, r²SCAN+U single point with Bader charges (20 atoms, 60 k-points, spin-polarised): 72 s on 16 vCPUs (Intel Xeon)."]}}